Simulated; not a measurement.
{"formula": "Cu2CdSiSe2S2", "space_group": "C2", "property": "point defect", "of": {"defect": "N on S's site"}, "method": {"name": "HSE06 supercell at one k-point, with the atoms held where r²SCAN left them after a search in PBEsol, and corrected for its size", "program": "VASP 6.6.1, with our DFT code for the band gap and the permittivities, our DFT code for the step to the valence-band top, and pydefect 0.10.1 for the correction", "known_error": "Only two deep acceptors' levels were checked, which were 0.06 and 0.13 eV deeper than measured; it binds localised holes less deeply than our study in r²SCAN, by up to 2 eV in the widest gaps. Any check of this hybrid's levels against measurement, here or in the notes, used r²SCAN's step from the supercell's highest filled level to the valence-band top. None was repeated with the hybrid's own step, which is used here. That step is calculated in our DFT code, and is taken to be the same in VASP."}, "notes": ["Charges from +1 to −1 were calculated, in a supercell of 48 atoms whose images lie 10.3 Å apart. There, at one mean-value k-point, away from Γ, VASP relaxed nine defect structures with PBEsol, and then, with r²SCAN, the best at each charge that the defect held. A relaxation stops, often at its first step in the second functional, once it is predicted to gain under 4 meV more in the first or 8 meV in the second, and that gain is counted. One that runs out of steps may have up to 50 meV left. The size correction (after Kumagai and Oba) uses a static permittivity of 9.6 to 10.7 by axis.", "Only the nearest neighbours are listed, so longer bonds may be left out.", "The remaining notes are on the crystal's structure and ground state.", "r²SCAN puts Cu's and Ag's filled d levels too high, so such a compound's gap is typically 0.6 to 1.1 eV too narrow, and can close."], "structure": {"cell": {"a": 11.878, "b": 5.59, "c": 5.598, "beta": 117.18}, "sites": [["Cu", "4c", 0.2504, 0, 0.2791], ["Cd", "2a", 0, 0.4972, 0], ["Si", "2b", 0, 0.018, 0.5], ["Se", "4c", 0.1342, 0.7866, 0.8546], ["S", "4c", 0.1269, 0.2277, 0.4059]], "relaxed_in": "r²SCAN", "starting_structure": "a calculated one from the Open Quantum Materials Database"}, "values": {"host_band_gap_eV": 1.86, "stable_charges": [0, -1], "further_charges_may_be_stable": true, "transition_levels": [{"charges": "0/-1", "above_valence_band_eV": 0.48, "below_conduction_band_eV": 1.39}]}, "ground_state": {"method": "r²SCAN", "program": "our DFT code", "energy_above_hull_meV_per_atom": 12, "magnetic_order": "none"}, "notes_on_the_results": {"notes": ["VASP then ran HSE06 on three of the defect's structures and on the perfect cell, with the atoms held. Those are the states that were stable in r²SCAN or might become so, and the hybrid hasn't tested any other charge. The valence-band top is the perfect cell's highest level, moved by HSE06's own step from its k-point to the true top, and the gap of 1.9 eV is HSE06's by our DFT code. The step from the perfect cell's highest filled level to the valence-band top is 0.23 eV, by two HSE06 runs in our DFT code on r²SCAN's structures: the perfect supercell at its one k-point, and the crystal's own cell on a k-mesh. Having only one k-point shifts that level, usually downwards through the exact exchange, and counting the step from it cancels that error.", "As the Fermi level rises through the gap, the defect's charge goes from 0 to −1. (0/−1) lies 0.48 eV above the valence-band top and 1.39 eV below the conduction-band bottom. No positive state was found to be stable in the gap (but no starting structure put a second hole into the first one's distortion).", "Counting from the valence-band top, the study from r²SCAN's energies, in the same gap, has (0/−1) at 0.57 eV. That study's energy at a charge of 0 isn't plain r²SCAN's, whose self-interaction tends to spread a carrier. The trapped hole's energy is taken from its orbital, as calculated in the same structure without that carrier.", "At a charge of −1, it has 1 Si at 1.68 Å, 2 Cu at 1.98 Å and 1 Cd at 2.22 Å, where S had 1 Si at 2.16 Å, 2 Cu at 2.28 Å and 1 Cd at 2.56 Å. At a charge of 0, with one unpaired electron and 71% of the atoms' spin on two Cu and one N, it has 1 Si at 1.70 Å, 2 Cu at 1.92 Å and 1 Cd at 2.27 Å, where S had 1 Si at 2.16 Å, 2 Cu at 2.28 Å and 1 Cd at 2.56 Å, and lies 0.3 Å off the site.", "With self-interaction taken out, the study in r²SCAN traps a hole 0.57 eV from the valence-band top, at a charge of 0. Methods can differ by half an eV or more on such a carrier, even on one structure."]}, "run_times": {"this_property": ["Our DFT code, r²SCAN single point (8 atoms, 60 k-points): 9 s on 4 vCPUs (Intel Xeon 6975P-C).", "Our DFT code, HSE06 single point with band energies (8 atoms, 5×5×5 k-mesh, bands at 2 k-points): 2.1 min on 16 vCPUs (AMD EPYC).", "Our DFT code, r²SCAN single point with band energies (8 atoms, 128 k-points, bands at 4 k-points): 16 s on 4 vCPUs (AMD EPYC).", "Our DFT code, r²SCAN DFPT Γ-point phonons, permittivity and Born charges with their ground state (8 atoms, 128 k-points, 363-point k-mesh for the density and further k-points of its own for the field's response): 6.0 min on 4 vCPUs (Intel Xeon 6975P-C).", "pydefect, finite-size charge corrections, 12 runs: 2 to 4 s each on 4 vCPUs, summing to 39 s.", "Our DFT code, HSE06 single point of the perfect supercell for the step to the valence-band top (48 atoms, 1 k-point): 29 s on 16 vCPUs (Intel Xeon).", "Our DFT code, HSE06 single point with band edges for the step to the valence-band top (8 atoms, 125 k-points): 99 s on 16 vCPUs (Intel Xeon).", "Its runs, timed or not, include those on the perfect crystal, and the semilocal search for the defect's structures."]}}